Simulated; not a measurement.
{"formula": "V3W6Mo", "space_group": "P-1", "property": "relaxed structure and formation energy", "method": {"name": "r²SCAN", "program": "dft", "known_error": "On alloys and other crystals with few anions or none in our tests, it missed measured formation enthalpies by 0.05 eV per atom and volumes by 1.5% on average. Its competing phases and elements may have used any of our builds. Put on one zero, their energies agreed within 0.13 meV per atom in nine of ten, but about one magnetic run in fifty ended in another state."}, "notes": ["A learned potential took the relaxation's first steps, and DFT finished it. No distortion of lower symmetry was looked for, except any that an order of spins or orbitals brings, so the crystal may be unstable against one.", "The values with spin–orbit coupling rest on a further run, with no atom moved. All the others leave it out.", "The hull is built from a list of measured and predicted phases of these elements, in the same method. Most of those were relaxed by a learned potential and then loosely by DFT, which in a few left the potential's cell as it was.", "In our tests the cohesive energies of 22 transition metals missed by 0.4 eV per atom on average, and a compound carries its elements' errors in proportion.", "The states at the Fermi level are averaged over about 0.1 eV.", "A label such as V1 counts that element's sites, in the structure's order.", "The formation energy is relative to bcc V, bcc W and bcc Mo.", "Our list of phases has no other structure of this formula, so none was compared."], "values": {"formation_energy_eV_per_atom": -0.078, "energy_above_hull_meV_per_atom": 23, "cohesive_energy_eV_per_atom": 6.82, "band_gap_eV": 0.0, "states_at_fermi_level_per_eV_per_atom": 0.45, "unenhanced_sommerfeld_coefficient_mJ_per_K2_per_mol_of_atoms": 1.07, "density_g_per_cm3": 14.87, "volume_Å3_per_atom": 15.09, "magnetic_order": "none", "formation_energy_with_spin_orbit_eV_per_atom": -0.068, "band_gap_with_spin_orbit_eV": 0.0, "states_at_fermi_level_with_spin_orbit_per_eV_per_atom": 0.45, "dimensions_of_bonding": 3, "is_polar": false, "nearest_neighbours_Å": {"V–W": 2.64, "W–W": 2.66, "V–Mo": 2.67}, "neighbours": {"V1": "8 W (4 at 2.65 to 2.72 and 4 at 3.09 to 3.13 Å), 4 V (1 at 2.66, 2 at 2.72 and 1 at 3.08 Å) and 2 Mo at 2.67 and 3.10 Å", "V2 and V3": "10 W (5 at 2.64 to 2.71 and 5 at 3.08 to 3.14 Å) and 4 V (3 at 2.66 to 2.72 and 1 at 3.08 Å)", "W1 and W4": "6 V (3 at 2.64 to 2.72 and 3 at 3.08 to 3.13 Å), 6 W (4 at 2.67 to 2.72 and 2 at 3.10 to 3.12 Å) and 2 Mo (1 at 2.69 and 1 at 3.12 to 3.13 Å)", "W2": "10 W (6 at 2.66 to 2.72 and 4 at 3.08 to 3.14 Å) and 4 V (1 at 2.69, 1 at 2.70 and 2 at 3.12 Å)", "W3": "2 V at 2.68 and 3.11 Å, 8 W (5 at 2.69 to 2.73 and 3 at 3.11 to 3.14 Å) and 4 Mo (2 at 2.72 to 2.73 and 2 at 3.14 to 3.16 Å)", "W5": "8 W (5 at 2.66 to 2.72 and 3 at 3.08 to 3.12 Å), 4 V (2 at 2.68 to 2.71 and 2 at 3.11 to 3.14 Å) and 2 Mo at 2.73 and 3.15 Å", "W6": "6 V (3 at 2.65 to 2.71 and 3 at 3.09 to 3.13 Å) and 8 W (5 at 2.68 to 2.72 and 3 at 3.10 to 3.13 Å)", "Mo": "2 V at 2.67 and 3.10 Å, 10 W (5 at 2.69 to 2.73 and 5 at 3.12 to 3.16 Å) and 2 Mo at 2.72 Å"}, "lowest_mixture_of_other_formulas": [{"formula": "VW3", "space_group": "Fm-3m", "share_of_atoms": 0.4, "formation_energy_eV_per_atom": -0.092, "structure_is_from": "the Materials Project"}, {"formula": "VW2", "space_group": "I4/mmm", "share_of_atoms": 0.3, "formation_energy_eV_per_atom": -0.096, "structure_is_from": "OQMD"}, {"formula": "VWMo", "space_group": "I4mm", "share_of_atoms": 0.3, "formation_energy_eV_per_atom": -0.117, "structure_is_from": "OQMD"}], "energy_above_that_mixture_meV_per_atom": 23}, "structure": {"cell": {"a": 2.716, "b": 9.191, "c": 12.685, "alpha": 105.62, "beta": 94.16, "gamma": 95.55}, "sites": [["V", "2i", 0.1028, 0.1234, 0.1756], ["V", "2i", 0.2996, 0.1228, 0.7751], ["V", "2i", 0.2999, 0.3768, 0.5241], ["W", "2i", 0.0978, 0.6251, 0.6727], ["W", "2i", 0.0992, 0.8729, 0.4245], ["W", "2i", 0.1008, 0.3736, 0.9232], ["W", "2i", 0.3025, 0.8777, 0.0268], ["W", "2i", 0.3053, 0.6266, 0.277], ["W", "2i", 0.4995, 0.1242, 0.3732], ["Mo", "2i", 0.4984, 0.6291, 0.8741]], "relaxed_in": "r²SCAN", "before_relaxation": {"source": "a calculated one from the Alexandria database", "space_group": "P-1", "cell": {"a": 2.738, "b": 9.244, "c": 12.713, "alpha": 105.62, "beta": 94.15, "gamma": 95.57}, "sites": [["V", "2i", 0.102, 0.1234, 0.1757], ["V", "2i", 0.2996, 0.1228, 0.7752], ["V", "2i", 0.2999, 0.3768, 0.524], ["W", "2i", 0.097, 0.6251, 0.6725], ["W", "2i", 0.099, 0.8729, 0.4245], ["W", "2i", 0.1002, 0.3734, 0.9232], ["W", "2i", 0.3021, 0.8777, 0.0268], ["W", "2i", 0.3054, 0.6266, 0.2772], ["W", "2i", 0.4991, 0.1242, 0.373], ["Mo", "2i", 0.4983, 0.6292, 0.874]]}}, "notes_on_the_results": {"notes": ["The relaxed crystal is itself among the listed phases, one from Alexandria.", "No lower state came from starting with parallel or opposed spins."]}, "run_times": {"relaxation_and_ground_state": ["The learned potential PET-OMat, first guess at the structure, which DFT may not use (20 atoms): 7 s on 4 vCPUs (AMD EPYC).", "r²SCAN single point, 15 runs: from 13 s (20 atoms, 144 k-points, light settings) to 84 s (40 atoms, 72 k-points, spin-polarised, light settings) on 16 vCPUs (AMD EPYC), summing to 9.2 min.", "r²SCAN relaxation, 2 runs (20 atoms, 6 steps): 53 s (168 k-points) and 92 s (336 k-points) on 16 vCPUs (AMD EPYC).", "r²SCAN single point with band energies (20 atoms, 168 k-points, bands at 388 k-points): 63 s on 16 vCPUs (AMD EPYC).", "r²SCAN single point with density of states (20 atoms, 72 k-points, 576-point k-mesh for the density of states): 29 s on 16 vCPUs (AMD EPYC).", "r²SCAN+SOC single point with density of states (20 atoms, 72 k-points, 576-point k-mesh for the density of states): 2.6 min on 16 vCPUs (AMD EPYC).", "Together these used 4.2 vCPU-hours."]}}